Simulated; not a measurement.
{"formula": "AgOF", "space_group": "P-1", "property": "magnetic ground state among collinear orders", "method": {"name": "r²SCAN", "program": "dft", "known_error": "On insulators without a U in our tests, it told rightly whether a magnet has a net moment or is an antiferromagnet in 124 of 135, missed measured ordered moments by 0.4 μB on average, and gave an order to 9 of 22 that really have none. Its competing phases and elements may have used one too. Put on one zero, their energies agreed within 0.13 meV per atom in nine of ten, but about one magnetic run in fifty ended in another state."}, "notes": ["The moments are spins alone, and a site's is that within a sphere whose radius is about 0.4 of its atom's shortest bond.", "Where the moments lie on non-metals, the gap in r²SCAN can be far narrower than a hybrid functional's."], "caution": "Some of these results are doubtful; see the notes after them.", "values": {"magnetic_order": "antiferromagnetic", "kind_of_order_is_decided_in_this_method": true, "net_moment_μB_per_formula_unit": 0.0, "site_moments_μB": {"Ag": [0.11, -0.11], "O": [0.51, -0.51]}, "list_of_orders": [{"order": "the ground state's order (spins opposed in all of the O–O pairs at 2.93 Å, none at 2.99 Å, none at 7.18 Å and all at 7.22 Å)", "energy_meV_per_magnetic_atom": -10.1}, {"order": "spins opposed in all of the O–O pairs at 2.93 Å, none at 2.99 Å, none at 7.18 Å and none at 7.22 Å", "energy_meV_per_magnetic_atom": -10.1}, {"order": "spins opposed in all of the O–O pairs at 2.93 Å, all at 2.99 Å, none at 7.18 Å and none at 7.22 Å", "energy_meV_per_magnetic_atom": -5.7}, {"order": "spins opposed in all of the O–O pairs at 2.93 Å, all at 2.99 Å, none at 7.18 Å and all at 7.22 Å", "energy_meV_per_magnetic_atom": -5.5}, {"order": "parallel spins", "energy_meV_per_magnetic_atom": 0}]}, "structure": {"cell": {"a": 3.231, "b": 3.597, "c": 7.81, "alpha": 96.24, "beta": 95.24, "gamma": 88.15}, "sites": [["Ag", "2i", 0.1942, 0.21, 0.3349], ["O", "2i", -0.0603, 0.1385, 0.0457], ["F", "2i", 0.3087, 0.2876, 0.6453]], "relaxed_in": "r²SCAN", "starting_structure": "a calculated one from the Alexandria database"}, "ground_state": {"method": "r²SCAN", "program": "dft", "energy_above_hull_meV_per_atom": 48}, "notes_on_the_results": {"notes": ["By their coarse meshes of k-points, the list's energies can be several meV off.", "The crystal's relaxation moved far from the starting structure.", "Spins are parallel out to 1.24 Å, and opposed in all of the O–O pairs at 2.82 Å and in none at 3.04 Å. The spins form alternating (0 1 −2) layers, 2.8 Å apart.", "This is the lowest state found from 14 collinear starts. The list's distances and energies, per O, are from rougher runs with fewer k-points, on the structure relaxed from parallel spins. With the two compared states relaxed and with the full k-points, this state lies 12.0 meV per O below parallel spins. The list leaves out further states, from −4.1 up."]}}